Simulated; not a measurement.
{"film": "amorphous In–Ga–Zn oxide (In:Ga:Zn = 3:2:1)", "defect": "an oxygen vacancy", "method": "Plane-wave PAW DFT in VASP 6.6.1, with the potentials In_d, Ga_d_GW, Zn, O and H, at 450 eV, in a periodic amorphous cell of about 72 metal atoms, made self-consistent at the one k-point (¼, ¼, ¼). Each run begins with a rough one in PBEsol, which in a charged cell gives a BRMIX warning, as it starts from neutral atoms. Every run is a single point at a structure that r²SCAN relaxed in our DFT code, in a cell that a learned potential had quenched. A defect's structure is a minimum from a search about one site. It needn't be the lowest there, nor its charge the stable one. The cell has one defect for about 100 O, and a uniform background cancels any charge. Its O are matched to the perfect film's by the least movement, which also names any vacant site, and a distance from the defect is from the nearest of that site and its H. r²SCAN and LAK are meta-GGAs, and HSE06 is a screened hybrid. A quadrupole coupling, as NMR sees it, is C_Q = eQV_zz/h, where V_zz is the largest principal value in size of the electric field gradient at the nucleus, with the atoms at rest and no spin. η is that tensor's asymmetry, from 0 to 1, and near 1 the sign of C_Q means little. Q is 2.85783 for ²H, −25.58 for ¹⁷O, 772 for ¹¹⁵In, 107 for ⁷¹Ga and 122 for ⁶⁷Zn, in mb (Pyykkö, Mol. Phys. 116, 1328, 2018), the last good to 8%. The cores are frozen, so their polarisation is left out. The atoms described are any H, any hydroxyl's O, the nearest metal to any H on metal and, where electrons are trapped, the nearby metal or pair of metals whose spheres gain most s electrons in r²SCAN. Beside an H, those must also match the metals that hold the electrons in our DFT code. If that leaves no O or no metal, the most changed one is added, which is that within 4 Å whose 1s level the defect moves most, up or down. In, Ga and Zn count as bonded to O within 2.65, 2.35 and 2.5 Å, and to H within 2.45, 2.2 and 2.25, and H to O within 1.3.", "film's_making": "The film is modelled by 8 cubic, periodic and stoichiometric cells of 174 atoms, with no surface and no hydrogen of their own. A learned potential cooled each from a melt, at 10 K/ps from 1,900 to 700 K, at no pressure. r²SCAN relaxed the cells to zero pressure, though a cube keeps a shear stress of about 1 GPa, and aged them: it put a vacancy (neutral, and +2) or a proton at each O, or a hydride beside each metal atom, relaxed, undid that and relaxed again, and kept any form that was over 0.04 eV lower with no O–O or metal–metal bond. A wider search can still find lower ones. A sputtered or ALD film isn't made so, and its structure may differ.", "known_errors": "Against PySCF's r²SCAN with all electrons in 11 small molecules, the gradients at In, Ga and Zn were on average 10 to 12% too small with the usual potentials, and 2 to 4% with semicore ones, which free the next s and p shells. With either they were about 4% too small at O, and 3% too large at H. In four cells of amorphous InGaZnO₄, semicore potentials raised In's by 10%, Ga's by 9% and Zn's by 4%. No value here is corrected for that. In five defects' cells with the usual potentials, a cutoff of 600 eV or four k-points moved an element's in r²SCAN by under 1% on average. No larger cell was tried, and no second code has repeated a film.", "lab_check": "Against seven measured couplings of Zn, Ga and O in crystalline oxides and hydroxides, r²SCAN's median miss was 20%, which misses our bar of 15%, LAK's 20% and HSE06's 18%. r²SCAN's were 20 to 26% too small at three Ga, 43% at the one Zn, and up to 17% too large at three O. With semicore potentials, which we tried afterwards, its median miss was 18%. We found none at In or H, or in a film.", "series": "Quadrupole couplings: oxygen vacancies in amorphous In–Ga–Zn oxide (In:Ga:Zn = 3:2:1)", "cell": {"name": "cell 6, site 118", "atoms_with_no_defect": "In36 Ga24 Zn12 O102", "side_Å": 13.09, "film's_density_g/cm³": 6.15}, "charge": "0", "metals_about_the_vacant_site_in_the_perfect_film": "GaZn3", "atoms_within_4_Å_of_the_defect_or_described_below,_by_their_numbers_in_this_cell,_xyz_in_Å": "the vacant site: 0.00 0.00 0.00; Zn 69: -0.94 0.38 -1.19; Ga 54: 1.48 -0.21 -0.85; Zn 60: 1.09 1.50 1.39; Zn 62: -0.50 -0.97 2.21; O 92: 0.50 -2.20 1.18; O 113: 2.55 0.86 0.35; O 120: -0.42 2.58 0.99; O 79: -0.89 -1.64 -2.08; O 142: -2.51 1.28 -0.49; O 133: 0.73 0.31 2.86; O 99: 1.95 -2.01 -1.16; In 32: 0.05 -3.09 -0.67; O 158: 1.93 0.28 -2.66; O 87: -0.77 1.14 -3.07; Ga 40: -2.24 2.37 0.93; O 156: -2.27 -1.63 2.25; In 13: 0.06 -0.72 -3.78", "about_this_form": ["In r²SCAN this form's highest filled level lies 0.3 to 0.7 eV under the conduction edge. "], "nuclei": [{"nucleus": "¹⁷O of atom 142", "is": "the most changed O within 4 Å", "neighbours_(and_how_many_O_each_metal_has)": "Ga at 1.81 Å (4 O), Zn at 1.94 Å (3 O), In at 2.09 Å (5 O)", "from_the_defect_Å": 2.86, "in_the_perfect_film": "Ga at 1.79 Å (4 O), Zn at 2.01 Å (5 O), In at 2.06 Å (5 O)", "moved_from_there_Å": 0.43, "in_the_perfect_film_in_r²SCAN": {"C_Q_MHz": -3.49, "η": 0.91}, "C_Q_MHz": {"r²SCAN": 4.8, "LAK": 4.36, "HSE06": 5.03}, "η": {"r²SCAN": 0.33, "LAK": 0.4, "HSE06": 0.31}}, {"nucleus": "⁷¹Ga of atom 54", "is": "a metal with a share of the trapped electrons", "neighbours": "O at 1.89, 1.93 and 1.93 Å; nearest metal Zn at 2.51 Å", "from_the_defect_Å": 1.71, "in_the_perfect_film": "O at 1.84, 1.85, 1.87 and 1.88 Å; nearest metal Zn at 2.82 Å", "moved_from_there_Å": 0.22, "s_electrons_gained_in_r²SCAN": 0.11, "in_the_perfect_film_in_r²SCAN": {"C_Q_MHz": -13.6, "η": 0.99}, "C_Q_MHz": {"r²SCAN": -15.0, "LAK": -16.4, "HSE06": -16.4}, "η": {"r²SCAN": 0.43, "LAK": 0.42, "HSE06": 0.43}}, {"nucleus": "⁶⁷Zn of atom 69", "is": "a metal with a share of the trapped electrons", "neighbours": "O at 1.94, 2.04 and 2.21 Å; nearest metal Ga at 2.51 Å", "from_the_defect_Å": 1.56, "in_the_perfect_film": "O at 1.98, 2.01, 2.04, 2.12 and 2.22 Å; nearest metal In at 3.06 Å", "moved_from_there_Å": 0.58, "s_electrons_gained_in_r²SCAN": 0.1, "in_the_perfect_film_in_r²SCAN": {"C_Q_MHz": -8.3, "η": 0.34}, "C_Q_MHz": {"r²SCAN": 20.7, "LAK": 21.5, "HSE06": 21.6}, "η": {"r²SCAN": 0.9, "LAK": 0.89, "HSE06": 0.94}}], "other_atoms_within_4_Å": {"columns": "the atom (and its neighbours), its distance from the defect in Å, C_Q in MHz in the perfect film in r²SCAN, the same here in r²SCAN, LAK and HSE06, and η here in r²SCAN", "rows": ["Zn 60 (4 O, was 5 O) 2.32 22.7 32.4 32.4 32.4 0.43", "Zn 62 (3 O, was 4 O) 2.47 21.9 55.7 56.6 56.0 0.23", "O 92 (In2Zn) 2.55 4.47 5.34 4.99 5.64 0.33", "O 113 (Ga2Zn) 2.72 4.92 5.07 4.66 5.25 0.80", "O 120 (InGaZn) 2.79 3.20 3.93 3.60 4.16 0.42", "O 79 (In3Zn) 2.79 -3.39 -2.67 -2.57 -2.91 0.72", "O 133 (GaZn2) 2.97 -4.18 4.60 4.34 4.76 0.71", "O 99 (In2Ga) 3.03 5.50 5.30 4.99 5.49 0.55", "In 32 (6 O) 3.16 226 196 193 206 0.87", "O 158 (In3Ga) 3.30 3.00 2.63 2.37 2.73 0.52", "O 87 (In3Zn) 3.37 1.93 -2.39 -2.19 -2.46 0.25", "Ga 40 (4 O) 3.39 20.8 19.5 19.7 20.5 0.56", "O 156 (InGaZn) 3.59 5.58 5.37 4.93 5.63 0.40", "In 13 (6 O) 3.85 199 180 179 189 0.61"]}, "run_times": ["r²SCAN ground state, with core levels and field gradients, in VASP, 2 runs (173 to 174 atoms): 574 to 906 s each on 16 vCPUs (AMD EPYC, Intel Xeon).", "LAK ground state, with core levels and field gradients, in VASP (173 atoms): 1,092 s on 16 vCPUs (AMD EPYC).", "HSE06 ground state, with core levels and field gradients, in VASP (173 atoms): 3,156 s on 16 vCPUs (AMD EPYC)."]}